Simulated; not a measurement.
{"formula": "Rb2BaHg2Se4", "space_group": "C2/m", "property": "refractive index and optical absorption", "method": {"name": "r²SCAN+rVV10 by independent particles, moved to HSE06's gap, without excitons, local fields, phonons or spin–orbit coupling", "program": "dft", "known_error": "In our tests on 54 crystals with direct gaps over 1.2 eV, it missed the refractive index measured below the gap by 3% on average, while Abbe numbers were about a quarter too high, and absorption near the edge was often only half the measured."}, "notes": ["If p, d or f levels of Hg form a band edge, spin–orbit coupling mixes them, which can shrink the spread between polarisations.", "The onsets share the error of HSE06's gap. In our tests on 150 semiconductors to which it gave 1 to 4 eV, HSE06 missed the measured gap by 0.3 eV on average, and was up to about 1 eV too narrow in ionic ones.", "The remaining notes are on the crystal's structure and ground state.", "Without spin–orbit coupling, a narrow gap in r²SCAN+rVV10 of a compound of Sb, Te, Hg or Tl can be too wide as well as too narrow."], "caution": "Some of these results are doubtful; see the notes after them.", "structure": {"cell": {"a": 17.005, "b": 4.46, "c": 8.26, "beta": 110.19}, "sites": [["Rb", "4i", 0.1278, 0, 0.5555], ["Ba", "2a", 0, 0, 0], ["Hg", "4i", 0.3329, 0, 0.0162], ["Se", "4i", 0.2109, 0, 0.189], ["Se", "4i", 0.4767, 0, 0.2623]], "relaxed_in": "r²SCAN+rVV10", "starting_structure": "a calculated one from the Alexandria database"}, "values": {"refractive_index_at_long_wavelengths": 2.41, "electronic_permittivity": 5.8, "refractive_index_at_589_nm": 2.78, "refractive_index_at_589_nm_by_polarisation": {"at 29° from c": 2.54, "at 50° from a": 2.85, "along b": 2.94}, "birefringence_at_long_wavelengths": 0.17, "birefringence_at_589_nm": 0.397, "abbe_number": null, "onset_of_direct_absorption_at_1_per_μm_eV": 1.75, "onset_above_band_gap_eV": 0.07, "onset_of_direct_absorption_at_10_per_μm_eV": 2.71, "direct_absorption_at_589_nm_per_μm": 5.4, "efficiency_of_an_ideal_solar_cell_0.5_μm_thick_by_direct_absorption_percent": 26.8}, "ground_state": {"method": "r²SCAN+rVV10", "program": "dft", "energy_above_hull_meV_per_atom": 15, "magnetic_order": "none"}, "notes_on_the_results": {"notes": ["Every transition is moved up by 0.53 eV, which makes the least direct gap 1.68 eV, as in HSE06. That is also its band gap.", "The transition across r²SCAN+rVV10's least direct gap, at Γ, is allowed: its Kane energy 2|p|²/m is 1.27 eV, as a mean over polarisations. Another strong transition lies only 0.07 eV higher, and isn't counted.", "Some polarisation reaches 1 per μm at 1.70 eV, and at 1.99 eV all of them do, a spread of 0.29 eV. The first polarisation lies at 8° from c and the last nearly perpendicular to the bc plane, 88° apart.", "Up to 9 eV, the mean ε₂, smoothed by 0.1 eV, has peaks of 5.4 at 3.8 eV, 6.3 at 5.1 eV and 5.7 at 7.1 eV.", "Light of 589 nm lies above the direct gap, so the index there is the real part of a complex one, which we haven't tested and which can change fast with the wavelength. The mean index rises by 0.0017 from 656 to 486 nm, for an Abbe number of 1063.6, which doesn't count, since the crystal absorbs at or near those wavelengths.", "Sunlight (AM1.5G) offers 23.1 mA/cm² above the band gap of 1.68 eV, of which a film 500 nm thick on a mirror, with no reflection at its front, absorbs 21.2. With only the radiative loss of a perfect absorber with that gap, a film's efficiency would be 26.8%.", "Spin–orbit coupling, which is left out, narrows the least direct gap by 0.10 eV, and may move the onsets by as much."]}, "run_times": {"this_property": ["HSE06 single point with band energies (9 atoms, 72 k-points, bands at 4 k-points): 35 s on 16 vCPUs (Intel Xeon).", "r²SCAN+rVV10 single point with independent-particle optics (9 atoms, 60 k-points, 30-point k-mesh for the optics, 123 bands, k·p interpolation between the k-points): 77 s on 4 vCPUs (Intel Xeon).", "r²SCAN+rVV10 single point with independent-particle optics (9 atoms, 60 k-points, 1 k-point for the optics, 21 empty bands): 53 s on 4 vCPUs (Intel Xeon).", "Together these used 18 vCPU-minutes."]}}